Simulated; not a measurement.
{"formula": "AgBS2", "space_group": "P2_1", "property": "refractive index and optical absorption", "method": {"name": "r²SCAN by independent particles, moved to HSE06's gap, without excitons, local fields, phonons or spin–orbit coupling", "program": "dft", "known_error": "In our tests on 54 crystals with direct gaps over 1.2 eV, it missed the refractive index measured below the gap by 3% on average, while Abbe numbers were about a quarter too high, and absorption near the edge was often only half the measured."}, "notes": ["The onsets share the error of HSE06's gap. In our tests on 80 compounds of Cu or Ag, HSE06 missed the measured gap by 0.35 eV on average, and was usually too narrow.", "Coordinates of k are in the reciprocal axes of the conventional cell.", "The remaining notes are on the crystal's structure and ground state.", "r²SCAN puts Cu's and Ag's filled d levels too high, so such a compound's gap is typically 0.6 to 1.1 eV too narrow, and can close."], "structure": {"cell": {"a": 4.269, "b": 4.854, "c": 7.511, "beta": 100.23}, "sites": [["Ag", "2a", 0.1778, 0, 0.1153], ["B", "2a", 0.102, 0.1016, 0.6133], ["S", "2a", 0.1599, 0.2962, 0.407], ["S", "2a", 0.2931, 0.2141, 0.8305]], "relaxed_in": "r²SCAN", "starting_structure": "a calculated one from the Alexandria database"}, "values": {"refractive_index_at_long_wavelengths": 2.43, "electronic_permittivity": 5.89, "refractive_index_at_589_nm": 2.61, "refractive_index_at_589_nm_by_polarisation": {"along a": 2.44, "along b": 2.57, "perpendicular to the ab plane": 2.81}, "birefringence_at_long_wavelengths": 0.287, "birefringence_at_589_nm": 0.369, "abbe_number": null, "onset_of_direct_absorption_at_1_per_μm_eV": 2.7, "onset_above_band_gap_eV": 0.1, "onset_of_direct_absorption_at_10_per_μm_eV": 3.24, "direct_absorption_at_589_nm_per_μm": 0, "efficiency_of_an_ideal_solar_cell_0.5_μm_thick_by_direct_absorption_percent": 8.3}, "ground_state": {"method": "r²SCAN", "program": "dft", "energy_above_hull_meV_per_atom": 72, "magnetic_order": "none"}, "notes_on_the_results": {"notes": ["Every transition is moved up by 0.70 eV, which makes the least direct gap 2.69 eV, as in HSE06. The band gap in HSE06 is 2.60 eV, and without phonons nothing is absorbed between the two.", "The transition across r²SCAN's least direct gap, at a point near k = (0.03, 0.33, −0.39), is weak: its Kane energy 2|p|²/m is 0.14 eV, as a mean over polarisations. The first transition at that point whose mean Kane energy is 1 eV or more lies 2.56 eV higher.", "The polarisations' onsets lie close together: their spread, from where one reaches 1 per μm to where all do, is 0.04 eV.", "Up to 10 eV, the mean ε₂, smoothed by 0.1 eV, has peaks of 5.7 at 4.0 eV, 5.8 at 5.4 eV, 6.0 at 7.2 eV and 5.5 at 8.9 eV.", "The mean index rises by 0.2070 from 656 to 486 nm, for an Abbe number of 7.8, which doesn't count, since the crystal absorbs at or near those wavelengths.", "Sunlight (AM1.5G) offers 5.1 mA/cm² above the band gap of 2.60 eV, of which a film 500 nm thick on a mirror, with no reflection at its front, absorbs 3.9 by direct transitions. With only the radiative loss of a perfect absorber with that gap, a film's efficiency would be 8.3%.", "The remaining notes are on the crystal's structure and ground state.", "The crystal lies 72 meV per atom above another structure of this formula, one built by analogy with a form of NaBS₂, in space group R3c."]}, "run_times": {"this_property": ["HSE06 single point with band energies (8 atoms, 75 k-points, bands at 9 k-points): 35 s on 16 vCPUs (AMD EPYC).", "r²SCAN single point with independent-particle optics, 2 runs (8 atoms, 108 k-points): 14 s (1 k-point for the optics, 14 empty bands) and 2.6 min (31 empty bands, k·p interpolation between the k-points) on 4 vCPUs (AMD EPYC).", "Together these used 21 vCPU-minutes."]}}